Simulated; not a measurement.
{"formula": "Pd3Zn2Si", "space_group": "Cmmm", "property": "plasma frequency and Fermi velocity", "method": {"name": "r²SCAN", "program": "Our DFT code and BoltzTraP2 26.3.1", "known_error": "In our tests on 28 metals, its plasma frequencies missed the measured ones by 13% in the median and were mostly too high, most of all in the magnets Fe and FeSn, at 1.7 and 2.6 times the measured."}, "notes": ["BoltzTraP2 interpolated the bands from 10560 irreducible k-points. The sums over the Fermi surface are at 300 K, without spin–orbit coupling. The plasma frequency is Drude's, unscreened. All electrons are taken to have one mean free path λ, which isn't calculated. Correlations that make electrons heavier are left out."], "values": {"plasma_frequency_eV": 6.6, "rms_fermi_velocity_1e5_m_per_s": 8.21, "resistivity_times_mean_free_path_1e-16_ohm_m2": 9.57, "lowest_plasma_frequency_eV": 6.24, "highest_plasma_frequency_eV": 6.97, "resistivity_times_mean_free_path_along_best_axis_1e-16_ohm_m2": 9.06, "resistivity_times_mean_free_path_along_worst_axis_1e-16_ohm_m2": 10.5}, "structure": {"cell": {"a": 4.201, "b": 12.637, "c": 6.274}, "sites": [["Pd", "4k", 0, 0, 0.2563], ["Pd", "8n", 0, 0.3267, 0.2724], ["Zn", "2b", 0.5, 0, 0], ["Zn", "2c", 0.5, 0, 0.5], ["Zn", "4i", 0, 0.1665, 0], ["Si", "4j", 0, 0.1587, 0.5]], "relaxed_in": "r²SCAN", "starting_structure": "a calculated one from the Alexandria database"}, "ground_state": {"method": "r²SCAN", "program": "our DFT code", "energy_above_hull_meV_per_atom": 50, "magnetic_order": "none"}, "repeats": [{"of": "a sum over the Fermi surface", "report": ["Fermi surface at 300 K, on the structure that our DFT code relaxed, by BoltzTraP2 on VASP's bands in r²SCAN without spin–orbit coupling.", "The plasma frequency is 6.97 eV along c, 6.58 along a and 6.23 along b, with a root mean square of 6.60. The root-mean-square velocity is 8.20 × 10⁵ m/s. On its own k-mesh and at 300 K, this sum has 0.34 states per eV and atom at the Fermi level.", "With one mean free path for all electrons, the resistivity times that path is 9.06 × 10⁻¹⁶ Ω m² along a, 9.27 along c and 10.5 along b, with a harmonic mean of 9.57.", "Each run chooses its own uniform k-mesh, which here has 76,734 points, so part of any difference from another run may be the mesh's.", "A check of the slopes at some points suggests that the interpolation makes the plasma frequency about 4% too low."], "run_times": {"this_calculation": ["BoltzTraP2, band interpolation and Boltzmann transport, 4 runs (12 atoms): from 11 s (7 bands, 220 irreducible k-points) to 33 s (8 bands, 1,463 irreducible k-points) on 4 vCPUs (AMD EPYC), summing to 75 s.", "BoltzTraP2, band interpolation and Boltzmann transport, 2 runs (12 atoms, 8 bands): 54 s (3,864 irreducible k-points) and 6.0 min (10,560 irreducible k-points) on 32 vCPUs."]}}], "notes_on_the_results": {"notes": ["The plasma frequency is 6.97 eV along c, 6.58 along a and 6.24 along b, with a root mean square of 6.60. On their own k-mesh, these sums have 0.34 states per eV and atom at the Fermi level.", "The resistivity times λ is 9.06 × 10⁻¹⁶ Ω m² along a, 9.27 along c and 10.5 along b, with a harmonic mean of 9.57."]}, "run_times": {"this_property": ["Our DFT code, r²SCAN single point with band energies, 24 runs (12 atoms, 320 k-points): from 11 s (bands at 88 k-points) to 86 s (bands at 1,056 k-points) on 16 vCPUs (AMD EPYC), summing to 11 min.", "BoltzTraP2, band interpolation and Boltzmann transport, 4 runs (12 atoms, 7 bands): from 13 s (220 irreducible k-points) to 18 s (1,463 irreducible k-points) on 4 vCPUs (AMD EPYC), summing to 63 s.", "BoltzTraP2, band interpolation and Boltzmann transport, 2 runs (12 atoms, 7 bands): 51 s (3,864 irreducible k-points) and 6.1 min (10,560 irreducible k-points) on 32 vCPUs (AMD EPYC).", "Together these used 6.8 vCPU-hours."]}}